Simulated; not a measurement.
{"formula": "AuTe2F", "space_group": "Cm", "property": "band gap", "method": {"name": "HSE06, without phonons or spin–orbit coupling, but for the values that name the coupling", "program": "dft", "known_error": "In our tests HSE06 closed several narrow gaps, of up to 0.3 eV, and an optical one of 0.75 eV. A zero can also be false where the real crystal has a lower symmetry."}, "notes": ["The calculation keeps the crystal's symmetry, so it could miss a gap that needs orbitals or charges to order, or atoms to pair."], "caution": "The crystal's structure or ground state is in some doubt; see the notes after the results.", "values": {"band_gap_eV": 0.0, "band_gap_with_spin_orbit_eV": 0.0}, "structure": {"cell": {"a": 10.976, "b": 3.994, "c": 4.589, "beta": 103.56}, "sites": [["Au", "2a", 0, 0, 0], ["Te", "2a", 0.3876, 0, 0.6532], ["Te", "2a", 0.6019, 0, 0.3617], ["F", "2a", 0.2529, 0, 0.9083]], "relaxed_in": "r²SCAN+rVV10", "starting_structure": "a calculated one from the Open Quantum Materials Database"}, "ground_state": {"method": "r²SCAN+rVV10", "program": "dft", "energy_above_hull_meV_per_atom": 85, "band_gap_eV": 0.0, "band_gap_with_spin_orbit_eV": 0.0, "magnetic_order": "none"}, "notes_on_the_results": {"notes": ["The valence and conduction bands overlap, by at least 0.32 eV.", "When HSE06 is made self-consistent with spin–orbit coupling, any gap is still under 0.05 eV.", "The remaining notes are on the crystal's structure and ground state.", "The ground state's bands, in r²SCAN+rVV10, touch or overlap only slightly, and that functional can close a real gap."]}, "run_times": {"this_property": ["HSE06 single point with band energies (4 atoms, 162 k-points, bands at 2 k-points): 19 s on 16 vCPUs (AMD EPYC).", "HSE06+SOC single point with band energies (4 atoms, 162 k-points, bands at 1 k-point): 75 s on 16 vCPUs (AMD EPYC).", "Together these used 25 vCPU-minutes."]}}